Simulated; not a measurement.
{"formula": "Mo2AlB2", "space_group": "P4/mbm", "property": "electric field gradients and quadrupole couplings", "method": {"name": "r²SCAN", "program": "dft", "known_error": "In our tests on 74 crystals, 83 quadrupole couplings of various elements lay typically 10% from the measured ones, and within 25% four times in five, though small ones can be far off."}, "notes": ["The gradients are for atoms at rest. Vzz is the tensor's principal value of largest size. A coupling is the size of eQVzz/h, for the isotope's tabulated quadrupole moment Q (Stone, IAEA, INDC(NDS)-0833, 2021)."], "caution": "Some of these results are doubtful; see the notes after them.", "structure": {"cell": {"a": 5.852, "c": 3.159}, "sites": [["Mo", "4g", 0.1744, 0.6744, 0], ["Al", "2b", 0, 0, 0.5], ["B", "4h", 0.3883, 0.8883, 0.5]], "relaxed_in": "r²SCAN", "starting_structure": "a calculated one from the Alexandria database"}, "values": {"sites": {"Mo": {"Vzz_1e21_V_per_m2": -3.29, "asymmetry": 0.04, "isotope": "95Mo", "quadrupole_coupling_size_MHz": 1.75, "highest_NQR_line_MHz": 0.524}, "Al": {"Vzz_1e21_V_per_m2": -0.92, "asymmetry": 0.0, "Vzz_axis": "along c", "isotope": "27Al", "quadrupole_coupling_size_MHz": 3.26, "highest_NQR_line_MHz": 0.979}, "B": {"Vzz_1e21_V_per_m2": -0.51, "asymmetry": 0.55, "isotope": "11B", "quadrupole_coupling_size_MHz": 0.498, "highest_NQR_line_MHz": 0.261}}}, "ground_state": {"method": "r²SCAN", "program": "dft", "energy_above_hull_meV_per_atom": 0, "magnetic_order": "none"}, "notes_on_the_results": {"notes": ["By Löwdin's projections, Al's p orbital along the axis of Vzz holds 0.76 electrons, and the two across it 0.62 each on average. These counts move charge from anions to cations, so they compare only between sites with like neighbours, and to about 0.03 electron. In our tests an imbalance of under 0.2 electron followed the gradient poorly.", "At Mo and B, a coarser mesh of k-points may change the gradient by up to a quarter, or by 0.04 × 10²¹ V/m² where it is small."]}, "run_times": {"this_property": ["r²SCAN single point with electric field gradients (10 atoms, 3,744 k-points): 8 s on 16 vCPUs (AMD EPYC).", "r²SCAN single point with electric field gradients (10 atoms, 1,664 k-points): 14 s on 4 vCPUs (AMD EPYC).", "r²SCAN single point (10 atoms, 784 k-points): 13 s on 4 vCPUs (AMD EPYC).", "Together these used 3.9 vCPU-minutes."]}}